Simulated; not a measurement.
{"material": "amorphous Hf₀.₉Sc₀.₁O₁.₉₅ on InSb", "family": "amorphous insulators on silicon, germanium and other cubic channels", "design": {"channel": "InSb", "host": "Hf", "guest": "Sc", "share": 0.1, "nitrogen": 0}, "what": "one cell of amorphous Hf₀.₉Sc₀.₁O₁.₉₅", "formula": "Hf32Sc4O70", "method": "Quenched from the melt with the learned potential PET-MAD, which also gave the vibrations, and relaxed with its cell in r²SCAN (our DFT code). The gap with vibrations is from one snapshot, so its difference from the gap at rest is noisy. A gap is at Γ. It passes over one filled level for every 20 anions, and up to as many empty ones that are spread over fewer than ten atoms. The optical permittivity is from r²SCAN in VASP.", "check_against_measurements": {"summary": "This method failed its check, against internal photoemission from one group on 12 channels and photoemission from seven groups on silicon. Between channels, a change in the insulator's conduction edge over the channel's valence edge was 0.68 eV off (root mean square), where 0.5 was allowed and predicting no change gives 0.70. A change of insulator was 0.69 eV off for electrons, against 0.64, and 0.87 for holes, against 0.92. Without silica, both were about twice as far off as predicting no change. Against internal photoemission, the conduction edges of insulators other than silica lay 0.5 eV too low on silicon, on average, and 0.5 eV too high on germanium. Barriers for holes were 0.7 eV too high on average, and Al₂O₃'s and HfO₂'s on silicon 0.9 to 2.3 eV too high. Nine of the alloy channels weren't compared, SiGe among them. The channel's gap, which the barrier for electrons subtracts, is unchecked, as are the density, the permittivity and the bonds.", "properties": {}}, "caveats": ["By our own rule, a cell is partly crystallised if its cations' strongest Bragg peak is over half a perfect crystal's. Glassy ones have 0.15 to 0.4 of it, and some lie between.", "The hybrid's gaps of these glasses can miss those of real films by about 2 eV either way. Silica's is 9.9 eV against a measured 8.9 (Afanas'ev and Stesmans, 2000)."], "quench_ps": 13.8, "partly_crystallised": false, "density_g_cm3": 8.14, "optical_permittivity_zz": 3.885, "gap_ev": {"r2scan": 4.437, "hse06": 5.516, "dielectric_dependent_pbe0": 6.347, "dielectric_dependent_pbe0_with_vibrations": 5.912}, "cations": {"Hf": {"anions_around": 6.188, "median_bond_angstrom": 2.097}, "Sc": {"anions_around": 6.0, "median_bond_angstrom": 2.133}}, "largest_force_left_ev_angstrom": 0.046, "structure_from_learned_potential": {"lattice_angstrom": [[11.265, 0.0, 0.0], [0.0, 11.265, 0.0], [0.0, 0.0, 11.265]], "sites_fractional": [["O", 0.1221, 0.2028, 0.2932], ["O", 0.9022, 0.5062, 0.603], ["O", 0.4229, 0.855, 0.0325], ["O", 0.1512, 0.8962, 0.6725], ["O", 0.1936, 0.0255, 0.1147], ["O", 0.6271, 0.7506, 0.4545], ["Sc", 0.7222, 0.083, 0.5367], ["Sc", 0.5426, 0.8417, 0.5934], ["Hf", 0.1183, 0.0748, 0.7235], ["O", 0.9696, 0.275, 0.5074], ["Hf", 0.0342, 0.89, 0.5224], ["O", 0.6354, 0.755, 0.0429], ["O", 0.0796, 0.8109, 0.2019], ["Hf", 0.4807, 0.2719, 0.5414], ["Hf", 0.8426, 0.0883, 0.862], ["O", 0.1043, 0.0697, 0.5285], ["Hf", 0.3712, 0.4564, 0.9334], ["O", 0.6237, 0.0292, 0.0951], ["O", 0.8022, 0.6639, 0.3178], ["O", 0.3257, 0.0377, 0.3163], ["Hf", 0.2346, 0.8952, 0.236], ["Hf", 0.7758, 0.8327, 0.4037], ["Hf", 0.7267, 0.6453, 0.1623], ["O", 0.3902, 0.8843, 0.5351], ["O", 0.6864, 0.2477, 0.1757], ["O", 0.9397, 0.9884, 0.0031], ["Hf", 0.9331, 0.8653, 0.1286], ["O", 0.3907, 0.4932, 0.7577], ["O", 0.5238, 0.8999, 0.7844], ["O", 0.9884, 0.4252, 0.0332], ["Hf", 0.0524, 0.6012, 0.9912], ["O", 0.5022, 0.2415, 0.7217], ["O", 0.1568, 0.0796, 0.8946], ["O", 0.1132, 0.5662, 0.1623], ["Sc", 0.746, 0.0531, 0.2376], ["O", 0.2901, 0.2884, 0.8945], ["Hf", 0.1016, 0.7493, 0.762], ["O", 0.3276, 0.1973, 0.4792], ["O", 0.4979, 0.2729, 0.3463], ["Hf", 0.8414, 0.5332, 0.7601], ["O", 0.8029, 0.1774, 0.3665], ["O", 0.2461, 0.3922, 0.2739], ["O", 0.9525, 0.7816, 0.4095], ["Hf", 0.1026, 0.3316, 0.8947], ["Hf", 0.8129, 0.8275, 0.7436], ["Hf", 0.6534, 0.3057, 0.8034], ["Hf", 0.2899, 0.1391, 0.9942], ["O", 0.4906, 0.6635, 0.6123], ["O", 0.6624, 0.4609, 0.7191], ["O", 0.7326, 0.8921, 0.6029], ["Hf", 0.4583, 0.69, 0.0903], ["O", 0.6552, 0.2536, 0.5185], ["Hf", 0.5742, 0.9087, 0.967], ["Hf", 0.0404, 0.3926, 0.6137], ["O", 0.3951, 0.203, 0.1333], ["O", 0.2034, 0.6486, 0.6755], ["O", 0.3729, 0.5952, 0.4146], ["O", 0.1418, 0.6238, 0.3828], ["O", 0.5467, 0.0538, 0.5876], ["O", 0.7454, 0.4809, 0.1143], ["O", 0.957, 0.7796, 0.6482], ["O", 0.671, 0.4761, 0.385], ["Hf", 0.5505, 0.593, 0.4289], ["Hf", 0.5604, 0.1975, 0.0584], ["O", 0.4859, 0.6055, 0.9299], ["O", 0.7174, 0.2025, 0.9536], ["O", 0.1538, 0.2564, 0.0656], ["O", 0.4739, 0.4421, 0.5351], ["O", 0.5307, 0.3412, 0.9471], ["O", 0.7971, 0.4021, 0.8796], ["Hf", 0.2697, 0.576, 0.2712], ["Sc", 0.5508, 0.5921, 0.7621], ["O", 0.9407, 0.6702, 0.8462], ["O", 0.7806, 0.8671, 0.2182], ["O", 0.2023, 0.4277, 0.5627], ["O", 0.9462, 0.0276, 0.2297], ["O", 0.3614, 0.5349, 0.105], ["O", 0.7188, 0.6817, 0.7576], ["Hf", 0.9821, 0.1462, 0.3976], ["O", 0.5583, 0.6395, 0.2375], ["O", 0.955, 0.2111, 0.9422], ["Hf", 0.9919, 0.6359, 0.2977], ["O", 0.2993, 0.0751, 0.6812], ["Hf", 0.2874, 0.0131, 0.4948], ["O", 0.8955, 0.995, 0.4762], ["O", 0.9102, 0.6832, 0.1026], ["O", 0.3246, 0.7444, 0.2143], ["O", 0.6775, 0.9871, 0.3827], ["O", 0.7486, 0.1655, 0.7284], ["Hf", 0.3232, 0.5474, 0.5957], ["Hf", 0.0328, 0.1198, 0.0933], ["Hf", 0.3182, 0.2255, 0.3008], ["Hf", 0.072, 0.3759, 0.2034], ["O", 0.7474, 0.9332, 0.8766], ["Hf", 0.8232, 0.3394, 0.0471], ["O", 0.4608, 0.0876, 0.9291], ["O", 0.9475, 0.0043, 0.7456], ["O", 0.143, 0.7396, 0.9335], ["O", 0.0113, 0.451, 0.792], ["O", 0.1906, 0.4908, 0.9349], ["O", 0.9637, 0.4611, 0.3077], ["Hf", 0.4609, 0.064, 0.7404], ["O", 0.0892, 0.2512, 0.7277], ["Hf", 0.6753, 0.3106, 0.3497], ["O", 0.9325, 0.2535, 0.1709], ["O", 0.1752, 0.8926, 0.4066]]}, "structure_after_r2scan": {"lattice_angstrom": [[11.322, 0.289, 0.146], [0.289, 11.344, -0.149], [0.146, -0.149, 11.147]], "sites_fractional": [["O", 0.1257, 0.21, 0.3024], ["O", 0.9007, 0.5074, 0.6116], ["O", 0.4259, 0.8573, 0.0335], ["O", 0.1535, 0.8992, 0.6801], ["O", 0.1953, 0.0189, 0.109], ["O", 0.6221, 0.7517, 0.446], ["Sc", 0.7248, 0.0805, 0.5389], ["Sc", 0.5429, 0.8403, 0.5906], ["Hf", 0.1259, 0.0834, 0.7225], ["O", 0.9721, 0.281, 0.5152], ["Hf", 0.0324, 0.8997, 0.5294], ["O", 0.6376, 0.7536, 0.0369], ["O", 0.0807, 0.8075, 0.2102], ["Hf", 0.4726, 0.2781, 0.5444], ["Hf", 0.8453, 0.0832, 0.8605], ["O", 0.1106, 0.0743, 0.5319], ["Hf", 0.3714, 0.4541, 0.9296], ["O", 0.6306, 0.0305, 0.0974], ["O", 0.8041, 0.6627, 0.3179], ["O", 0.3214, 0.0361, 0.3122], ["Hf", 0.2318, 0.8935, 0.2358], ["Hf", 0.7745, 0.8266, 0.4027], ["Hf", 0.7328, 0.6521, 0.1583], ["O", 0.3947, 0.88, 0.5217], ["O", 0.6856, 0.2604, 0.1726], ["O", 0.9409, 0.9903, 0.9942], ["Hf", 0.9558, 0.8509, 0.1042], ["O", 0.3819, 0.4955, 0.7532], ["O", 0.5319, 0.8989, 0.7846], ["O", 0.9867, 0.4215, 0.0385], ["Hf", 0.0366, 0.5856, 0.9793], ["O", 0.4999, 0.2408, 0.7221], ["O", 0.1558, 0.0961, 0.8982], ["O", 0.1117, 0.5616, 0.1589], ["Sc", 0.7627, 0.0429, 0.2323], ["O", 0.296, 0.2845, 0.9008], ["Hf", 0.0918, 0.7668, 0.7735], ["O", 0.3287, 0.1953, 0.4848], ["O", 0.4941, 0.2735, 0.3483], ["Hf", 0.8278, 0.5265, 0.7669], ["O", 0.8046, 0.1789, 0.3624], ["O", 0.2474, 0.3923, 0.2722], ["O", 0.9499, 0.7847, 0.4232], ["Hf", 0.1077, 0.3265, 0.9006], ["Hf", 0.8003, 0.8081, 0.7443], ["Hf", 0.6517, 0.2998, 0.8038], ["Hf", 0.295, 0.1362, 0.9995], ["O", 0.482, 0.6656, 0.6052], ["O", 0.6592, 0.4512, 0.7188], ["O", 0.7393, 0.8787, 0.5938], ["Hf", 0.4621, 0.6889, 0.086], ["O", 0.6463, 0.2477, 0.5208], ["Hf", 0.5759, 0.9101, 0.9687], ["Hf", 0.0442, 0.3976, 0.6186], ["O", 0.3948, 0.1985, 0.1371], ["O", 0.1965, 0.6526, 0.6976], ["O", 0.3703, 0.5919, 0.4068], ["O", 0.1432, 0.6286, 0.385], ["O", 0.5521, 0.0412, 0.5871], ["O", 0.7518, 0.4894, 0.1043], ["O", 0.9598, 0.7931, 0.6589], ["O", 0.6676, 0.4735, 0.3851], ["Hf", 0.5455, 0.5978, 0.422], ["Hf", 0.5631, 0.1981, 0.0636], ["O", 0.4837, 0.6025, 0.9231], ["O", 0.7178, 0.1989, 0.953], ["O", 0.1542, 0.253, 0.07], ["O", 0.4683, 0.4461, 0.5372], ["O", 0.5286, 0.3378, 0.9488], ["O", 0.7947, 0.3896, 0.8767], ["Hf", 0.2673, 0.5734, 0.2635], ["Sc", 0.5405, 0.5853, 0.7506], ["O", 0.9148, 0.6726, 0.8426], ["O", 0.8025, 0.8612, 0.2071], ["O", 0.2007, 0.4373, 0.5599], ["O", 0.9564, 0.0267, 0.2214], ["O", 0.3671, 0.5341, 0.1004], ["O", 0.7022, 0.6723, 0.7477], ["Hf", 0.9818, 0.1537, 0.399], ["O", 0.5615, 0.6418, 0.2323], ["O", 0.9523, 0.2122, 0.9408], ["Hf", 0.9946, 0.64, 0.3012], ["O", 0.3076, 0.0678, 0.6834], ["Hf", 0.2905, 0.0121, 0.4912], ["O", 0.9017, 0.0124, 0.4835], ["O", 0.9133, 0.6741, 0.1019], ["O", 0.3233, 0.7413, 0.2095], ["O", 0.6887, 0.9861, 0.3782], ["O", 0.7412, 0.1524, 0.7256], ["Hf", 0.3153, 0.5564, 0.5909], ["Hf", 0.0341, 0.1167, 0.086], ["Hf", 0.3155, 0.2253, 0.3066], ["Hf", 0.0729, 0.376, 0.2083], ["O", 0.7529, 0.9291, 0.8724], ["Hf", 0.8234, 0.335, 0.0484], ["O", 0.4696, 0.0864, 0.932], ["O", 0.9599, 0.0281, 0.7349], ["O", 0.0869, 0.7591, 0.9573], ["O", 0.0089, 0.4603, 0.81], ["O", 0.1905, 0.488, 0.9361], ["O", 0.9713, 0.4683, 0.3206], ["Hf", 0.4679, 0.0658, 0.7409], ["O", 0.1022, 0.2622, 0.7275], ["Hf", 0.6696, 0.3076, 0.3531], ["O", 0.9357, 0.2552, 0.1748], ["O", 0.1752, 0.894, 0.4093]]}, "run_times": ["r²SCAN and HSE06 on the channel's crystal in our DFT code (8 atoms): 59 s on 16 vCPUs (AMD EPYC).", "melt, quench and vibrations of the glass with PET-MAD, 6 runs (106 atoms): 2,211 to 2,326 s each on 4 vCPUs (AMD EPYC).", "r²SCAN relaxation of the glass in our DFT code, 6 runs (106 atoms): 157 to 809 s each on 16 vCPUs (AMD EPYC, Intel Xeon).", "levels of the glass in our DFT code, once with HSE06 and twice with dielectric-dependent PBE0, 6 runs (106 atoms): 526 to 819 s each on 16 vCPUs (AMD EPYC, Intel Xeon).", "melt and quench of the insulator on the channel with PET-MAD, 10 runs (277 atoms): 789 to 1,779 s each on 16 vCPUs (AMD EPYC, Intel Xeon).", "r²SCAN relaxation of the stack in our DFT code, 10 runs (277 atoms): 700 to 1,486 s each on 16 vCPUs (AMD EPYC, Intel Xeon)."]}